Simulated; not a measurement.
{"material": "amorphous SiO₂/largely crystalline HfO₂ with an oxide layer of 50% Be and 50% V", "family": "dipole layers between amorphous silica and largely crystalline hafnia", "design": {"dopant": "V", "codopant": "Be", "share": 50}, "added_cations_1e14_per_cm2": {"Be": 3.63, "V": 3.63}, "method": "Learned potentials made this structure. NEP89 quenched the two films, and PET-MAD relaxed them, and then, with every mass set to 25 u, melted the middle of the stack at 5000 K, held it at 3200 K for 4.5 ps, cooled it to 1400 K in 9 ps and then to 100 K, and relaxed it. r²SCAN at 500 eV (PAW, Γ point, dipole correction) then relaxed it for up to 12 steps, towards 0.12 eV/Å. Atoms tagged 0 stayed where the potentials put them, and those tagged 2 moved as one body. The undoped stacks' and crystalline oxides' values were calculated beforehand in the DFT code, with the same PAW files. A threshold shift is the vacuum step of a blank, which is the same stack with a layer of HfO₂, less this stack's.", "check_against_measurements": "This method missed its check: for six elements, differences between mean shifts were 0.32 V off, where 0.25 was allowed and predicting no change gives 0.44. That supports a large change's direction, and not its size. The other quantities are unchecked. No measured shift was compared for Be. No measured shift was compared for V.", "limits": "There is no silicon channel, gate metal or fixed charge, and the layer was put at the interface by hand. The potentials have no explicit long-range electrostatics. PET-MAD's energies favour large dipoles more than r²SCAN's do, so it probably exaggerates differences between layers. The slab's free faces can set its gap. The melt's height is fixed by an assumed volume for each oxide, which the added thickness mostly repeats.", "note": "This is one small glass. Its step scatters from glass to glass by 0.6 to 1.2 V, depending on the layer, so only the mean of many is a prediction. A state's shares are as the DFT code divides it among the atoms, and another division would give other shares.", "zero_of_the_shifts": "The blank only adds HfO₂ to HfO₂, which should shift nothing, yet its vacuum step lies 0.26 ± 0.05 V from that of the stack with no layer, for an unknown cause. So the zero of these shifts is unsure by about that much, and those from the blank were mostly more negative than the measured ones.", "threshold_shift_of_all_cells_V": {"mean": 0.004, "standard_error": 0.084, "cells": 123, "mean_from_the_stack_with_no_layer": 0.261}, "r2SCAN": {"vacuum_step_hafnia_less_silica_eV": -0.602, "slab_gap_eV": 1.897, "highest_filled_state_shares": {"O": 0.95, "Si": 0.0, "Hf": 0.04, "V": 0.0, "Be": 0.0}, "lowest_empty_state_shares": {"O": 0.25, "Si": 0.0, "Hf": 0.04, "V": 0.71, "Be": 0.0}, "threshold_shift_V": -0.688, "largest_force_left_eV_per_angstrom": 0.114, "dopants": {"Be": {"effective_coordination_number": 3.34, "oxygen_bond_angstrom": 1.596, "share_of_its_oxygens_on_Si": 0.15, "share_of_its_oxygens_on_Hf": 0.62}, "V": {"effective_coordination_number": 4.04, "oxygen_bond_angstrom": 1.722, "share_of_its_oxygens_on_Si": 0.06, "share_of_its_oxygens_on_Hf": 0.69}}, "Si_O_Si_bridges": 44, "oxygens_on_one_Si": 8, "O_O_bonds": 0}, "structure_from_the_learned_potentials": {"cell_angstrom": [10.5, 10.5, 29.0], "elements": "O Si O Si O O O Si Si Si Si O O O O O O O Si O O O O O O O O Si Si O O O Si Si Si Si O O O O O Si O Si Si O O Si O O O Si Si Si O O Si O O O O O O O O O O Si Si O O Si O O O Hf Hf O O O O Hf Hf O O Hf O O O Hf Hf O Hf O O O O O O Hf Hf Hf O Hf Hf O O O O O O O O O Hf Hf Hf O O O O Hf Hf O O O Hf O O Hf O Hf Hf O Hf O O O O Hf O O O O V O O O Be Be V Be O O V O O O O O O O Be O V O", "tags": "0001110010001000011100110010001011000011000011100001111111001111101111101221112211222212211111211122221112111111111222212222221111212121221222221111111111111111111111", "positions_angstrom": [[5.39, 8.342, 5.897], [2.246, 3.444, 5.98], [2.34, 6.485, 7.964], [3.615, 8.851, 11.004], [9.069, 5.312, 10.691], [3.479, 1.618, 16.465], [1.194, 2.421, 5.263], [0.856, 8.887, 6.479], [7.745, 4.609, 10.126], [4.861, 2.137, 6.595], [2.404, 6.354, 6.335], [0.125, 1.775, 7.588], [9.77, 9.224, 10.384], [1.341, 10.381, 6.041], [5.27, 7.155, 8.212], [6.27, 3.005, 6.607], [5.158, 4.375, 8.455], [3.189, 3.836, 10.105], [2.035, 0.967, 11.068], [5.528, 6.085, 13.625], [3.773, 2.955, 5.688], [7.704, 4.504, 8.491], [8.904, 10.325, 12.606], [3.089, 4.64, 12.833], [3.962, 6.274, 5.967], [1.108, 8.76, 8.076], [2.525, 8.037, 10.139], [6.443, 4.4, 7.46], [5.823, 9.786, 6.51], [7.312, 9.922, 5.921], [7.464, 10.448, 10.431], [1.628, 7.661, 5.74], [6.636, 5.428, 12.607], [6.534, 2.682, 11.667], [0.986, 2.712, 8.568], [5.941, 8.342, 9.068], [6.418, 5.698, 6.468], [5.719, 9.681, 8.139], [3.272, 10.457, 10.86], [0.221, 8.395, 12.823], [4.353, 1.982, 8.146], [0.433, 1.247, 6.084], [5.031, 0.62, 6.037], [8.786, 10.09, 6.474], [10.194, 9.593, 11.947], [5.091, 8.543, 10.42], [3.524, 8.35, 12.534], [1.553, 7.498, 8.978], [9.752, 8.802, 6.211], [9.444, 0.815, 5.622], [1.853, 4.984, 5.645], [2.485, 3.832, 11.566], [0.087, 5.122, 10.263], [3.556, 8.822, 14.112], [0.849, 0.248, 11.846], [2.443, 2.231, 12.125], [7.376, 10.411, 12.059], [5.269, 2.603, 10.629], [0.121, 3.906, 9.215], [8.699, 10.322, 8.089], [7.552, 8.175, 9.245], [6.554, 5.432, 10.928], [6.522, 3.81, 12.847], [0.459, 6.568, 9.68], [1.584, 1.719, 9.716], [2.088, 3.343, 7.579], [1.037, 4.547, 11.447], [8.439, 9.543, 9.498], [4.488, 3.165, 9.316], [7.761, 3.07, 10.674], [6.667, 1.301, 12.464], [5.295, 6.881, 6.61], [3.723, 0.486, 19.754], [7.805, 0.538, 23.733], [7.477, 9.288, 21.92], [5.162, 5.871, 19.549], [2.674, 1.553, 14.474], [0.945, 7.568, 20.037], [10.246, 0.543, 23.682], [4.948, 9.294, 21.724], [2.173, 8.377, 14.822], [2.291, 0.75, 18.297], [1.114, 4.038, 22.208], [2.554, 4.036, 23.735], [4.995, 7.542, 23.682], [8.95, 5.788, 23.308], [8.908, 8.204, 18.517], [7.805, 4.038, 23.737], [2.227, 2.288, 21.921], [10.11, 2.21, 19.645], [7.179, 7.573, 17.881], [0.886, 3.798, 20.023], [7.334, 3.814, 17.736], [9.013, 0.386, 19.737], [2.555, 0.537, 23.735], [3.645, 10.443, 14.045], [7.841, 6.424, 13.067], [5.806, 4.169, 16.177], [7.477, 2.289, 21.921], [3.699, 5.787, 23.31], [3.7, 9.286, 23.308], [6.364, 4.039, 22.21], [8.925, 3.73, 16.611], [10.336, 2.438, 15.958], [10.196, 9.305, 19.466], [2.227, 9.288, 21.92], [2.014, 7.226, 17.61], [6.187, 7.596, 19.976], [7.123, 5.596, 18.556], [8.195, 2.636, 19.133], [1.022, 0.636, 20.015], [6.957, 6.836, 15.966], [5.76, 4.003, 20.044], [3.358, 9.559, 17.776], [4.88, 2.181, 19.637], [1.114, 0.538, 22.209], [8.951, 2.288, 23.31], [10.246, 4.043, 23.679], [10.2, 2.295, 21.724], [5.733, 2.401, 17.816], [7.805, 7.538, 23.734], [1.115, 7.538, 22.207], [8.95, 9.288, 23.309], [2.554, 7.536, 23.733], [10.199, 9.297, 21.723], [10.198, 5.797, 21.723], [4.863, 9.347, 19.372], [4.268, 2.916, 14.548], [4.905, 6.534, 17.661], [6.851, 7.837, 14.104], [2.227, 5.786, 21.92], [5.046, 6.053, 15.75], [6.364, 7.538, 22.209], [6.074, 9.178, 17.876], [6.364, 0.537, 22.208], [0.912, 9.657, 17.874], [7.477, 5.787, 21.922], [10.246, 7.543, 23.679], [6.28, 0.6, 19.943], [3.7, 2.287, 23.31], [4.949, 2.294, 21.726], [4.995, 4.042, 23.681], [4.996, 0.539, 23.681], [4.948, 5.796, 21.725], [5.018, 2.447, 15.993], [1.273, 3.484, 14.796], [3.638, 7.656, 19.799], [6.105, 1.236, 15.435], [1.071, 7.79, 13.897], [7.686, 0.952, 19.13], [2.072, 4.975, 14.273], [2.1, 8.783, 17.3], [3.09, 5.487, 15.494], [3.028, 5.227, 19.296], [2.283, 6.837, 19.192], [4.831, 8.119, 14.878], [3.063, 2.688, 18.878], [7.737, 9.28, 15.362], [0.985, 6.177, 14.014], [8.872, 1.321, 15.154], [1.062, 0.958, 15.293], [0.518, 2.035, 17.79], [2.243, 3.868, 19.345], [7.824, 0.626, 17.495], [7.641, 0.401, 15.874], [6.57, 9.192, 12.702]]}, "structure_after_r2SCAN": {"cell_angstrom": [10.5, 10.5, 29.0], "elements": "O Si O Si O O O Si Si Si Si O O O O O O O Si O O O O O O O O Si Si O O O Si Si Si Si O O O O O Si O Si Si O O Si O O O Si Si Si O O Si O O O O O O O O O O Si Si O O Si O O O Hf Hf O O O O Hf Hf O O Hf O O O Hf Hf O Hf O O O O O O Hf Hf Hf O Hf Hf O O O O O O O O O Hf Hf Hf O O O O Hf Hf O O O Hf O O Hf O Hf Hf O Hf O O O O Hf O O O O V O O O Be Be V Be O O V O O O O O O O Be O V O", "tags": "0001110010001000011100110010001011000011000011100001111111001111101111101221112211222212211111211122221112111111111222212222221111212121221222221111111111111111111111", "positions_angstrom": [[5.39, 8.342, 5.897], [2.246, 3.444, 5.98], [2.34, 6.485, 7.964], [3.595, 8.851, 11.012], [9.07, 5.327, 10.688], [3.487, 1.679, 16.236], [1.194, 2.421, 5.263], [0.856, 8.887, 6.479], [7.754, 4.635, 10.102], [4.861, 2.137, 6.595], [2.404, 6.354, 6.335], [0.125, 1.775, 7.588], [9.757, 9.25, 10.384], [1.341, 10.381, 6.041], [5.27, 7.155, 8.212], [6.27, 3.005, 6.607], [5.158, 4.375, 8.455], [3.162, 3.864, 10.034], [2.043, 0.993, 11.037], [5.5, 6.22, 13.435], [3.773, 2.955, 5.688], [7.704, 4.504, 8.491], [8.854, 10.373, 12.549], [3.129, 4.755, 12.699], [3.962, 6.274, 5.967], [1.108, 8.76, 8.076], [2.511, 8.049, 10.134], [6.443, 4.4, 7.46], [5.823, 9.786, 6.51], [7.312, 9.922, 5.921], [7.447, 10.519, 10.373], [1.628, 7.661, 5.74], [6.642, 5.54, 12.494], [6.527, 2.768, 11.652], [0.986, 2.712, 8.568], [5.941, 8.342, 9.068], [6.418, 5.698, 6.468], [5.719, 9.681, 8.139], [3.26, 10.458, 10.868], [0.249, 8.548, 12.866], [4.353, 1.982, 8.146], [0.433, 1.247, 6.084], [5.031, 0.62, 6.037], [8.786, 10.09, 6.474], [10.176, 9.678, 11.933], [5.063, 8.53, 10.413], [3.414, 8.363, 12.546], [1.553, 7.498, 8.978], [9.752, 8.802, 6.211], [9.444, 0.815, 5.622], [1.853, 4.984, 5.645], [2.498, 3.876, 11.506], [0.083, 5.123, 10.261], [3.577, 8.923, 14.092], [0.804, 0.353, 11.793], [2.465, 2.279, 12.057], [7.336, 10.496, 11.995], [5.244, 2.664, 10.638], [0.121, 3.906, 9.215], [8.699, 10.322, 8.089], [7.547, 8.191, 9.271], [6.551, 5.493, 10.827], [6.558, 3.93, 12.794], [0.468, 6.567, 9.688], [1.625, 1.71, 9.668], [2.088, 3.343, 7.579], [1.016, 4.533, 11.45], [8.427, 9.568, 9.5], [4.476, 3.175, 9.301], [7.757, 3.103, 10.652], [6.682, 1.394, 12.44], [5.295, 6.881, 6.61], [3.7, 0.476, 19.412], [7.772, 0.548, 23.414], [7.444, 9.298, 21.601], [5.115, 5.879, 19.269], [2.678, 1.637, 14.309], [0.921, 7.589, 19.713], [10.213, 0.553, 23.364], [4.915, 9.304, 21.405], [2.188, 8.559, 14.922], [2.276, 0.736, 17.957], [1.081, 4.048, 21.89], [2.521, 4.046, 23.416], [4.962, 7.552, 23.363], [8.918, 5.798, 22.99], [8.95, 8.205, 18.221], [7.772, 4.048, 23.418], [2.194, 2.298, 21.602], [10.102, 2.22, 19.342], [7.196, 7.608, 17.683], [0.865, 3.822, 19.71], [7.337, 3.846, 17.523], [9.01, 0.391, 19.401], [2.522, 0.547, 23.416], [3.658, 10.521, 13.908], [7.846, 6.539, 12.936], [5.846, 4.197, 15.938], [7.444, 2.299, 21.603], [3.666, 5.797, 22.991], [3.667, 9.296, 22.99], [6.331, 4.049, 21.891], [8.928, 3.809, 16.401], [10.32, 2.528, 15.705], [10.237, 9.338, 19.127], [2.194, 9.298, 21.602], [1.974, 7.256, 17.279], [6.151, 7.621, 19.668], [7.099, 5.619, 18.31], [8.176, 2.664, 18.909], [1.012, 0.641, 19.691], [6.985, 6.873, 15.761], [5.726, 4.008, 19.721], [3.357, 9.565, 17.396], [4.832, 2.184, 19.346], [1.08, 0.548, 21.89], [8.918, 2.298, 22.992], [10.213, 4.053, 23.36], [10.167, 2.305, 21.406], [5.723, 2.42, 17.532], [7.772, 7.548, 23.415], [1.082, 7.548, 21.888], [8.917, 9.298, 22.99], [2.522, 7.546, 23.414], [10.166, 9.307, 21.404], [10.165, 5.807, 21.405], [4.824, 9.347, 19.008], [4.27, 2.994, 14.328], [4.895, 6.604, 17.408], [6.862, 7.945, 13.98], [2.194, 5.796, 21.601], [5.099, 6.065, 15.555], [6.331, 7.548, 21.89], [6.123, 9.228, 17.579], [6.331, 0.547, 21.889], [0.911, 9.676, 17.499], [7.444, 5.797, 21.604], [10.213, 7.553, 23.361], [6.262, 0.63, 19.638], [3.667, 2.297, 22.992], [4.916, 2.304, 21.407], [4.962, 4.052, 23.363], [4.962, 0.549, 23.362], [4.915, 5.806, 21.406], [5.046, 2.486, 15.758], [1.276, 3.597, 14.605], [3.592, 7.68, 19.474], [6.097, 1.249, 15.185], [1.091, 7.932, 13.933], [7.67, 0.984, 18.874], [2.091, 5.079, 14.132], [2.106, 8.804, 16.723], [3.128, 5.51, 15.351], [3.0, 5.241, 18.95], [2.244, 6.861, 18.846], [4.851, 8.196, 14.79], [3.035, 2.699, 18.6], [7.832, 9.35, 15.145], [1.048, 6.344, 13.944], [8.845, 1.451, 14.856], [1.039, 1.031, 15.055], [0.517, 2.08, 17.497], [2.214, 3.886, 19.024], [7.828, 0.745, 17.216], [7.669, 0.486, 15.609], [6.472, 9.306, 12.6]]}, "run_times": ["melt and quench of 2 cells with the learned potential PET-MAD, 64 runs (166 atoms): 1,975 to 5,824 s each on 4 vCPUs (AMD EPYC, Intel Xeon).", "r²SCAN relaxation, 127 runs (166 atoms): 112 to 1,187 s each on 16 vCPUs (AMD EPYC, Intel Xeon).", "HSE06 single point, 4 runs (166 atoms): 580 to 856 s each on 16 vCPUs (AMD EPYC, Intel Xeon)."]}